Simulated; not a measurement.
{"film": "WSi2", "face": "tetragonal WSi₂(112)", "precursor": "W((CH3)3CN)2(N(CH3)2)2", "co_reactants": ["SiH3CH3"], "about": "A calculated cycle of thermal atomic layer deposition (ALD), in growth on one face of the film itself, so it says nothing of nucleation on another material. Its values are calculated, and use a measurement only where they say so. The precursor and the process may never have been tried, and volatility wasn't calculated. * marks an adsorbed species, (g) a gas and (s) a solid. Formulas show which atoms are joined, and no multiple bonds.", "caveat": "In rev-vdW-DF2's tests of this slab with Cl, CO and an adatom, a finer k-mesh than the energies' moved an energy of adsorption by up to 0.005 eV (0.3%), a wider cell (where the site was the same) by 0.04 eV (2.4%), and more held layers by 0.09 eV (5.5%), where the percentages are of those energies' mean size. Its outer atoms shift off their symmetric places, in patterns that lie within 0.02 eV a cell of one another. The film is taken to be this form of the crystal, though it may grow in another, or be amorphous.", "series": ["Thermal ALD on tetragonal WSi₂(112) with SiH3CH3, in which the metal's precursor changes", "Thermal ALD on tetragonal WSi₂(112) from W((CH3)3CN)2(N(CH3)2)2, in which the co-reactant changes", "Thermal ALD from W((CH3)3CN)2(N(CH3)2)2 and SiH3CH3, in which the film or its face changes"], "conditions": "W((CH3)3CN)2(N(CH3)2)2 at 10 Pa for 2 s, then SiH3CH3 at 100 Pa for 10 s, each followed by 5 s in vacuum.", "method": {"slab": "The slab was cut from the crystal at rev-vdW-DF2's lattice (a = 3.226, c = 7.858 Å), and is 8.4 Å thick, with its lowest 57% of atoms held and Si outermost. In rev-vdW-DF2 it had the lowest surface energy of 19 endings of 9 low-index faces that aren't polar, each in its smallest cell, at chemical potentials midway between those of the film's equilibria with its two neighbouring solids.", "dft": "Plane-wave PAW DFT in our DFT code. Each adsorbed fragment and each step was calculated alone on a slab about 11 to 14 Å wide. Learned potentials proposed poses and paths, and rev-vdW-DF2 gave the structures and the adsorbates' harmonic vibrations. r²SCAN+rVV10, optB88-vdW and RPBE are single points on those. optB88-vdW is close kin to rev-vdW-DF2, so their agreement shows little. RPBE has no dispersion, and can leave a molecule unbound on those structures, which acts as a false barrier to its landing, so its kinetics means little for bulky precursors.", "network": "The steps were listed by rule: the loss of each ligand, the scissions of small fragments, chosen transfers of H and of ligands, and the ways to volatile products. A step outside that list may be faster. A metal complex or silane that any of our cycles doses is taken only in the pose in which it lands, even where a step makes it on the face. Some have a form that is lower by 0.2 to about 2 eV, so such a step can be far too slow. A larger ligand breaks down only by the one or two routes that a rough search with the learned potential PET-MAD found easiest, and takes H in one order. That choice matters: for one Ru precursor, adding other cycles' carbon fragments cut the growth 7 to 600 times, and the precursor's own deposition thousands of times.", "rates": "Harmonic transition-state theory, on the adsorbates' own modes less a saddle's lowest, with those under 50 cm⁻¹ raised to that, and ideal gases with their full entropy. There's no tunnelling, and equivalent paths count once. Diffusion and a molecule's landing in its adsorbed state are assumed to have no barrier. An atom joins or leaves a solid, with no barrier, as a bare adatom. On a flat face a lone one usually lies well above the solid, so the last ligand may leave more easily at a real step or island. A metal atom can also do so with one of the face's O, as at a kink, and in a further run with one halogen. Either can give etching, which may or may not be real. Where DFT's layers of a compound film's own elements, or of Al or Zn, gather into islands, atoms also pass straight between those and the solids, which can speed etching as well as growth, though a step's values are a lone adatom's. Other atoms first have to leave theirs.", "simulation": "Our own mean-field rate equations, with 15 sites a nm² and nothing fitted to measurements, ran from the clean face for up to 100 cycles. Residues can go on building up for thousands, so even a growth that isn't marked as still changing may later fall, or stop. By-products never return, one with a metal, Si or B but no C or H leaves no faster than its vapour pressure in that functional allows (where it isn't also a reactant, and the calculated solids and 100 Pa of O2 can make it up; RPBE's is often many powers of ten above the others', and can give false etching), and the face keeps its structure. In a cycle, residues stay on top and block the face, and a solid that their chemical potentials favour is only noted. The precursor was also run by itself, on the steps that all its cycles on this face share, and once more with its metal's carbides, nitrides, oxides and phosphides free to grow and one atomic layer of the film within reach. Any carbon of its own can also become graphite, with no barrier, in a third such run, and in no other. In those three its own O, and its N except on a nitride, are crowded as its other fragments are. No other solid has a surface of its own, so the model can miss the growth of an oxide that ends a real window. The cycles ended sooner only where they repeated exactly, or were very slow to integrate. Any others are marked as still changing if their deposit varied by over 5% plus 0.005 atoms a nm² in the last 30, unless they swing. A swing's mean can depend on the time steps. The metal and each calculated compound of the film's two elements can grow, with no barrier to nucleation or to mixing, though a bare metal atom reaches a compound only through its pure solid, and one atomic layer of the earlier film can react in each cycle, or in the whole of a reactant's run by itself. Many windows rest on that depth. Si or B that nothing takes up stays adsorbed, so its dose limits itself by assumption. Bare foreign adatoms that are under 1e-20 a site name no solid, unless the face also holds islands of them, or bare carbon chains.", "crowding": "A fragment's binding weakens as in DFT's layers of it, or of one with the same two or more atoms other than H, and steeply beyond the densest, which a small cell can make too sharp for a large ligand. Any other, and NH3, is raised by the layer's spreading pressure times its van der Waals footprint, and if it's volatile by at most its binding. Any attraction in DFT's layers is left out, unless single atoms gather into islands. A gas with a calculated vapour pressure counts as volatile above 1e-4 Pa, a sharp switch that can itself start or stop the growth. Only this cycle's own layers lend their curves, so another cycle on this face may crowd the same fragment differently. A molecule that may lie on top of the layer takes almost no room, so one that evaporates slowly can pile up past a layer. A metal complex's saddle is raised as its reactants are, and any other by the mean of its two sides. There are no hydrogen bonds between unlike species, so NH3 and H2O are hindered too much. In 5678 of our rev-vdW-DF2 calculations of a fragment or a saddle in a layer of another, made after this rule was chosen, the mean rise was 0.52 eV, and 0.80 eV by this rule, whose mean error was 0.50 eV (77% of the rises' mean size). 40% of those layers were of O, CO, Cl or F, and 75% on pure metals. A full layer can jam, since a step's products need their whole size in it, which can give a false lack of growth. Growth can be very sensitive to those sizes: making one residue 7% smaller cut one cycle's a hundredfold, and giving fragments that differ only in H their own sizes, in place of one, moved some onsets by over 200 K, in several functionals alike. The model also assumes that H crowds only H, that bare metal atoms crowd only each other, that a co-reactant's own O, N, halogen, Si, B, Al or Zn species crowd only each other (but for O beside a halide or oxide precursor), and that all the rest crowd each other. In DFT's layers those groups do crowd each other. The assumption stands in for a real layer's defects and for reactions on top of it, so the groups' amounts can add up to more than a real face holds. One further run has a single group. Where a layer was calculated in two cells, and its lone fragment binds more strongly in the wider one than in the narrower, that gain is left out, as is any smaller repulsion."}, "checks_against_measurements": ["This model missed our pass mark against published processes (70% of each outcome right, and temperatures within 50 K, better than guessing their median and 75% in order). So did an earlier version, whose cases guided its changes. It ran at its own doses, on flat faces, and is fitted to no case, but wasn't built blind to any. Growth counted, self-limited or not, at any temperature that the paper tried, unless one foreign solid stayed favoured. The figures are rev-vdW-DF2's. Its new cases are too few for a pass. Of 6 processes that grew the metal, it grew it in 3, but all of those are just old cases with one more dose. In 6 that grew an oxide or a nitride, it grew no metal, but nothing else either. For 7 precursors, its temperatures of decomposition were a mean 219 K from the published ones (42% of the absolute temperature; +162 K with its sign), or 120 K (23%; +40 K) if their carbon can become graphite, against 85 K for guessing their median. Many of the published ones are only upper bounds, and one is disputed. On the old cases, which are no test of the changes, it grew the metal in 19 of the 24 that did (RPBE in 4, and rev-vdW-DF2 in 2 if every adsorbate crowds every other), and wrongly in 3 of the 11 that didn't. It was off by 78 K (16%; +58 K) in 18 lowest reported temperatures of growth, against 47 K for guessing, and by 267 K (50%; +255 K) in 8 of decomposition, or 126 K (24%; +37 K) with graphite, against 86 K. Temperatures outside 50 to 650 °C count as those ends, and without graphite 9 of the 15 precursors didn't decompose below 650 °C. Most of the processes that grew the metal burn the ligands of Ru, Rh or Ir, and none confirms the model's growth from a chloride, or of a silicide or an aluminide.", "Against the tabulated enthalpies of 26 whole reactions of 12 precursors (halides, carbonyls and RuO₄), for each molecule of precursor, the mean absolute error was 1.57 eV (47% of the mean size) in rev-vdW-DF2, 1.59 (47%) in r²SCAN+rVV10, 1.94 (57%) in optB88-vdW and 1.76 (52%) in RPBE. Every one was too far uphill in every method, so the methods' spread doesn't show this error. VASP repeated three of them in all but RPBE, and was a further 0.05 to 0.36 eV uphill (2% to 13% of the error). In rev-vdW-DF2, 93 differences between them of over 0.3 eV (5.1 on average) were 15% off, and 95% had the right sign. So rev-vdW-DF2 missed our pass mark (0.5 eV and 15%). For 3 that burn two precursors' ligands, the mean absolute error was 5.53 eV (8.9% of the mean size) in rev-vdW-DF2, 4.46 (7.1%) in r²SCAN+rVV10, 5.67 (9.1%) in optB88-vdW and 4.88 (7.8%) in RPBE. So rev-vdW-DF2 missed our pass mark (the same).", "Against 15 barriers of small molecules on Ru, Rh, Ir and NiAl, derived from measurements (three are those of functionals that match molecular beams, one of them RPBE), the mean absolute error was 0.41 eV (46% of the mean size) in rev-vdW-DF2, 0.50 (55%) in r²SCAN+rVV10, 0.35 (39%) in optB88-vdW and 0.16 (18%) in RPBE. On average rev-vdW-DF2 put the 7 from the gas 0.56 eV (77%) too low, the 5 splittings on the surface 0.29 eV (31%) too low and the 3 recombinations 0.28 eV (22%) too high. In rev-vdW-DF2, 29 differences between them of over 0.2 eV (0.87 on average) were 58% off, and 86% had the right sign. So rev-vdW-DF2 missed our pass mark (0.2 eV and 25%, with differences under 50% off and 85% right in sign). RPBE met it. Trends between faces are barely tested. No measured case had a halogen, a precursor or a large ligand, or was on Mo or a silicide.", "Against 9 binding energies of H, O and small molecules on Ru, Rh and Ir, derived from measurements, the mean absolute error was 0.33 eV (29% of the mean size) in rev-vdW-DF2, 0.49 (43%) in r²SCAN+rVV10, 0.33 (29%) in optB88-vdW and 0.29 (25%) in RPBE. In rev-vdW-DF2, all of them were too strong. RPBE's error is mostly that of NH₃ and two alkanes, which it binds too weakly or not at all. In rev-vdW-DF2, 7 differences between them of over 0.2 eV (0.61 on average) were 25% off, and 100% had the right sign. So rev-vdW-DF2 missed our pass mark (0.2 eV and 25%, with differences under 50% off and 85% right in sign). Trends between faces are barely tested. No measured case had a halogen, a precursor or a large ligand, or was on Mo or a compound."], "this_network": {"fragments": 84, "steps": {"with a saddle": 126, "with no saddle on their lowest proposed path": 3, "with an estimated top": 2, "left out for want of a value": 1}, "layers": 17, "left_out": ["W((CH3)3CN)2(N(CH3)2)2* + H* → W((CH3)3CN)2(N(CH3)2)* + HN(CH3)2*"]}, "how_steps_are_given": "Each functional's list is the reaction energy and the barrier (electronic, in eV), and log10 of the rate constant per second at 200, 300 and 400 °C. All are for the bare face, and count from reactants that lie apart, so crowding changes them. A rate is the constant times each reactant's coverage, and a landing's is for one site at its dose's pressure. The bonds and the prefactor are rev-vdW-DF2's, and the prefactor goes with the electronic barrier at 300 °C. The lists of fastest steps rank only scissions, chosen transfers and desorption, and not additions or most other reverse steps, which may be faster.", "cycle": {"simulation": "rev-vdW-DF2's at 525 °C", "outcome": "self-limited growth, with solid Si3N4 favoured", "its last cycle's balance for each W atom, to two figures, without traces but with side reactions, which an endless supply of gas can make huge": "W((CH3)3CN)2(N(CH3)2)2(g) + 2 SiH3CH3(g) → WSi2(s) + 2 CH3C(CH2)CH3(g) + 2 CH3NCH2(g) + 0.091 C2H2(g) + 1.9 HCN(g) + 7 H2(g) + 0.082 N2(g)", "route": "One closed route along that cycle's net flows, for one unit of WSi2. Others run beside it, so its net reaction needn't be the balance.", "net": {"reaction": "W((CH3)3CN)2(N(CH3)2)2(g) + 2 SiH3CH3(g) → WSi2(s) + 2 CH3C(CH2)CH3(g) + 2 CH3NCH2(g) + 2 HCN(g) + 7 H2(g)", "electronic energy, and free energy at 200, 300 and 400 °C with each gas at 1 bar, in eV": {"rev-vdW-DF2": [7.27, -0.41, -1.74, -3.09], "r²SCAN+rVV10": [8.08, 0.4, -0.93, -2.28], "optB88-vdW": [7.73, 0.05, -1.28, -2.63], "RPBE": [6.21, -2.8, -4.15]}, "by_other_methods": {"about": "Enthalpy at 298 K, partly from measurement. The gases and the solid's free atoms are in each method, in Gaussians, with rev-vdW-DF2's vibrations. The atoms condense by their elements' measured enthalpies of sublimation (CRC Handbook, 2000), and a compound forms from its elements in rev-vdW-DF2. It has no spin–orbit coupling, whose lowering of a heavy atom would put deposition further downhill. No rate or simulation uses it. Against the tabulated enthalpies of 12 reductions of gaseous halides and oxides by H₂, the mean absolute error was 0.46 eV (20% of the mean size) in ωB97M-V, 0.55 (23%) in ωB97M(2) and 0.35 (15%) in CCSD(T). So ωB97M-V missed our pass mark (0.5 eV and 15%). On the 26 reactions by which the slabs' methods were checked, the mean absolute error was 0.72 eV (21% of the mean size) in ωB97M-V, 0.85 (25%) in ωB97M(2) and 0.32 (9.4%) in CCSD(T). On the 3 that burn ligands, the mean absolute error was 1.68 eV (2.7% of the mean size) in ωB97M-V, 1.68 (2.7%) in ωB97M(2) and 0.32 (2.1%) in CCSD(T) (on the 1 that gave a value). No scored case had Rh or Ir.", "enthalpy_at_25_°C_eV": {"ωB97M-V": 5.64, "ωB97M(2)": 6.48}}}, "doses": [{"dose": "W((CH3)3CN)2(N(CH3)2)2", "sum": "W((CH3)3CN)2(N(CH3)2)2(g) + 2 Si* → WSi2(s) + 2 CH3C(CH2)CH3(g) + 2 CH3NCH2(g) + 2 H2(g) + 2 N*", "steps": [{"step": "W((CH3)3CN)2(N(CH3)2)2(g) → W((CH3)3CN)2(N(CH3)2)2*", "rev-vdW-DF2": [-3.12, 0.0, 3.6, 3.6, 3.5], "r²SCAN+rVV10": [-3.61, 0.0, 3.6, 3.6, 3.5], "optB88-vdW": [-3.26, 0.0, 3.6, 3.6, 3.5], "RPBE": [-0.03, 0.0, -7.6, -7.3, -7.2]}, {"step": "W((CH3)3CN)2(N(CH3)2)2* → W((CH3)3CN)2(N(CH3)2)* + N(CH3)2*", "rev-vdW-DF2": [-1.16, 0.34, 9.9, 10.5, 10.9], "r²SCAN+rVV10": [-1.18, 0.41, 9.1, 9.8, 10.4], "optB88-vdW": [-1.04, 0.29, 10.4, 10.9, 11.3], "RPBE": [-1.46, 0.21, 11.2, 11.6, 11.8], "bonds_at_the_saddle": "W–N 3.56 Å", "log10_prefactor": 13.5}, {"step": "W((CH3)3CN)2(N(CH3)2)* → W((CH3)3CN)2* + N(CH3)2*", "rev-vdW-DF2": [-0.6, 0.32, 10.7, 11.2, 11.6], "r²SCAN+rVV10": [-0.65, 0.4, 9.8, 10.5, 11.0], "optB88-vdW": [-0.68, 0.31, 10.8, 11.3, 11.7], "RPBE": [-1.02, 0.16, 12.4, 12.6, 12.8], "bonds_at_the_saddle": "W–N 2.91 Å", "log10_prefactor": 14.0}, {"step": "W((CH3)3CN)2* → W(CH3C(CH2)(CH3)N)((CH3)3CN)* + H*", "rev-vdW-DF2": [-0.76, 1.51, -1.8, 0.7, 2.5], "r²SCAN+rVV10": [-0.84, 1.53, -2.1, 0.5, 2.3], "optB88-vdW": [-0.66, 1.71, -3.9, -1.0, 1.0], "RPBE": [-0.75, 1.61, -2.9, -0.2, 1.8], "bonds_at_the_saddle": "C–H 1.50 Å", "log10_prefactor": 14.0}, {"step": "W(CH3C(CH2)(CH3)N)((CH3)3CN)* → W((CH3)3CN)* + CH3C(CH2)(CH3)N*", "rev-vdW-DF2": [0.2, 1.7, -5.0, -1.9, 0.3], "r²SCAN+rVV10": [0.21, 1.74, -5.5, -2.3, 0.0], "optB88-vdW": [0.23, 1.69, -5.0, -1.8, 0.4], "RPBE": [-0.01, 1.73, -5.4, -2.2, 0.0], "bonds_at_the_saddle": "W–N 3.06 Å", "log10_prefactor": 13.0}, {"step": "W((CH3)3CN)* → W* + (CH3)3CN*", "note": "Its lowest proposed path had no saddle. Any further barrier is the height of a pose on that path over the lowest one.", "rev-vdW-DF2": [0.88, -1.9, 0.7, 2.4], "r²SCAN+rVV10": [0.94, 1.33, -1.6, 0.9, 2.6], "optB88-vdW": [0.88, 1.33, -1.6, 0.9, 2.7], "RPBE": [1.71, 2.06, -9.4, -5.6, -2.8], "log10_prefactor": 12.6}, {"step": "CH3C(CH2)(CH3)N* → CH3C(CH2)CH3* + N*", "rev-vdW-DF2": [0.11, 0.71, 7.0, 8.3, 9.1], "r²SCAN+rVV10": [0.12, 0.78, 6.3, 7.7, 8.6], "optB88-vdW": [0.07, 0.65, 7.7, 8.8, 9.6], "RPBE": [-0.02, 0.47, 9.5, 10.3, 10.9], "bonds_at_the_saddle": "C–N 2.64 Å", "log10_prefactor": 14.5}, {"step": "(CH3)3CN* → CH3C(CH3)CH3* + N*", "rev-vdW-DF2": [-0.66, -0.2, 2.4, 4.2], "r²SCAN+rVV10": [-0.71, 1.48, -0.4, 2.3, 4.1], "optB88-vdW": [-0.72, 1.38, 0.7, 3.2, 4.9], "RPBE": [-0.87, 1.05, 4.2, 6.0, 7.3], "bonds_at_the_saddle": "C–N 2.89 Å", "log10_prefactor": 15.3}, {"step": "CH3C(CH3)CH3* → CH3C(CH2)CH3* + H*", "rev-vdW-DF2": [0.25, 1.76, -5.0, -2.0, 0.2], "r²SCAN+rVV10": [0.17, 1.85, -5.9, -2.7, -0.5], "optB88-vdW": [0.28, 1.87, -6.1, -2.9, -0.6], "RPBE": [0.34, 1.98, -7.3, -3.9, -1.5], "bonds_at_the_saddle": "C–H 1.65 Å", "log10_prefactor": 13.6}, {"step": "CH3C(CH2)CH3* → CH3C(CH2)CH3(g)", "times": "2", "rev-vdW-DF2": [1.26, 1.26, 5.3, 7.4, 9.0], "r²SCAN+rVV10": [1.43, 1.43, 3.5, 6.0, 7.7], "optB88-vdW": [1.26, 1.26, 5.2, 7.4, 8.9], "RPBE": [0.29, 0.29, 13.0, 13.1, 13.1], "log10_prefactor": 18.5}, {"step": "N(CH3)2* → CH3NCH2* + H*", "times": "2", "rev-vdW-DF2": [0.25, 1.16, 1.3, 3.2, 4.6], "r²SCAN+rVV10": [0.22, 1.2, 0.9, 2.9, 4.3], "optB88-vdW": [0.2, 1.19, 1.0, 3.0, 4.3], "RPBE": [0.4, 1.34, -0.6, 1.6, 3.2], "bonds_at_the_saddle": "C–H 1.75 Å", "log10_prefactor": 13.4}, {"step": "CH3NCH2* → CH3NCH2(g)", "times": "2", "rev-vdW-DF2": [1.72, 1.72, 0.4, 3.4, 5.5], "r²SCAN+rVV10": [1.87, 1.87, -1.3, 2.0, 4.3], "optB88-vdW": [1.79, 1.79, -0.3, 2.8, 5.0], "RPBE": [0.93, 0.93, 8.8, 10.3, 11.4], "log10_prefactor": 18.5}, {"step": "2 H* → H2*", "times": "2", "rev-vdW-DF2": [1.08, 1.73, -4.5, -1.4, 0.8], "r²SCAN+rVV10": [1.31, 1.92, -6.5, -3.0, -0.6], "optB88-vdW": [1.08, 1.8, -5.2, -2.0, 0.3], "RPBE": [1.06, 1.8, -5.1, -1.9, 0.3], "bonds_at_the_saddle": "H–H 0.95 Å", "log10_prefactor": 13.8}, {"step": "H2* → H2(g)", "times": "2", "rev-vdW-DF2": [0.06, 0.06, 11.3, 11.2, 11.2], "r²SCAN+rVV10": [0.06, 0.06, 11.4, 11.3, 11.2], "optB88-vdW": [0.08, 0.08, 11.1, 11.1, 11.1], "RPBE": [-0.02, 0.0, 12.2, 12.0, 11.8], "log10_prefactor": 11.8}, {"step": "W* → W(s)", "reaction_energy_eV": {"rev-vdW-DF2": -1.45, "r²SCAN+rVV10": -1.53, "optB88-vdW": -1.44, "RPBE": -1.31}}, {"step": "1/2 W(s) + Si* → 1/2 WSi2(s)", "times": "2", "reaction_energy_eV": {"rev-vdW-DF2": -0.52, "r²SCAN+rVV10": -0.62, "optB88-vdW": -0.48, "RPBE": -0.51}}]}, {"dose": "SiH3CH3", "sum": "2 SiH3CH3(g) + 2 N* → 2 HCN(g) + 5 H2(g) + 2 Si*", "steps": [{"step": "SiH3CH3(g) → SiH3CH3*", "times": "2", "rev-vdW-DF2": [-0.31, 0.0, 5.1, 5.0, 5.0], "r²SCAN+rVV10": [-0.32, 0.0, 5.1, 5.0, 5.0], "optB88-vdW": [-0.38, 0.0, 5.1, 5.0, 5.0], "RPBE": [0.15, 0.15, 1.4, 1.9, 2.3]}, {"step": "SiH3CH3* → SiH2CH3* + H*", "times": "2", "rev-vdW-DF2": [-1.17, 0.33, 8.8, 9.3, 9.6], "r²SCAN+rVV10": [-1.35, 0.34, 8.8, 9.2, 9.5], "optB88-vdW": [-1.15, 0.42, 7.9, 8.5, 8.9], "RPBE": [-1.19, 0.47, 7.3, 8.0, 8.5], "bonds_at_the_saddle": "Si–H 1.67 Å", "log10_prefactor": 12.2}, {"step": "SiH2CH3* → SiHCH3* + H*", "times": "2", "rev-vdW-DF2": [-0.41, 0.22, 9.5, 9.8, 10.1], "r²SCAN+rVV10": [-0.54, 0.14, 10.4, 10.6, 10.8], "optB88-vdW": [-0.32, 0.35, 8.1, 8.7, 9.1], "RPBE": [-0.21, 0.46, 7.0, 7.8, 8.3], "bonds_at_the_saddle": "Si–H 2.00 Å", "log10_prefactor": 11.8}, {"step": "SiHCH3* → SiCH3* + H*", "times": "2", "rev-vdW-DF2": [-0.24, 0.51, 7.9, 8.8, 9.4], "r²SCAN+rVV10": [-0.3, 0.58, 7.2, 8.2, 8.9], "optB88-vdW": [-0.22, 0.56, 7.4, 8.4, 9.1], "RPBE": [-0.31, 0.53, 7.7, 8.6, 9.3], "bonds_at_the_saddle": "Si–H 2.03 Å", "log10_prefactor": 13.3}, {"step": "SiCH3* → CH3* + Si*", "times": "2", "rev-vdW-DF2": [-0.43, 1.08, 1.8, 3.8, 5.1], "r²SCAN+rVV10": [-0.38, 1.18, 0.7, 2.9, 4.4], "optB88-vdW": [-0.36, 1.18, 0.8, 2.9, 4.4], "RPBE": [-0.43, 1.13, 1.3, 3.4, 4.8], "bonds_at_the_saddle": "C–Si 2.09 Å", "log10_prefactor": 13.3}, {"step": "CH3* → CH2* + H*", "times": "2", "rev-vdW-DF2": [0.41, 1.54, -2.8, -0.2, 1.7], "r²SCAN+rVV10": [0.34, 1.56, -3.0, -0.4, 1.5], "optB88-vdW": [0.42, 1.62, -3.7, -0.9, 1.1], "RPBE": [0.57, 1.78, -5.4, -2.3, -0.1], "bonds_at_the_saddle": "C–H 1.68 Å", "log10_prefactor": 13.4}, {"step": "CH2* → CH* + H*", "times": "2", "rev-vdW-DF2": [-0.35, 0.73, 6.6, 7.7, 8.5], "r²SCAN+rVV10": [-0.39, 0.85, 5.3, 6.7, 7.6], "optB88-vdW": [-0.37, 0.77, 6.1, 7.3, 8.2], "RPBE": [-0.31, 0.82, 5.6, 7.0, 7.9], "bonds_at_the_saddle": "C–H 1.62 Å", "log10_prefactor": 14.1}, {"step": "CH* + N* → HCN*", "times": "2", "rev-vdW-DF2": [0.98, 1.93, -7.2, -3.6, -1.1], "r²SCAN+rVV10": [1.05, 2.03, -8.2, -4.5, -1.8], "optB88-vdW": [1.05, 1.96, -7.4, -3.8, -1.3], "RPBE": [0.98, 1.92, -7.1, -3.5, -1.0], "bonds_at_the_saddle": "C–N 2.12 Å", "log10_prefactor": 13.4}, {"step": "HCN* → HCN(g)", "times": "2", "rev-vdW-DF2": [1.6, 1.6, 1.1, 3.9, 5.9], "r²SCAN+rVV10": [1.77, 1.77, -0.8, 2.3, 4.6], "optB88-vdW": [1.53, 1.53, 1.8, 4.5, 6.4], "RPBE": [0.82, 0.82, 9.3, 10.8, 11.7], "log10_prefactor": 18.0}, {"step": "2 H* → H2*", "times": "5", "values": "as above"}, {"step": "H2* → H2(g)", "times": "5", "values": "as above"}]}]}, "competing_reactions": {"fastest_steps_of_each_reactant_and_ligand": {"W((CH3)3CN)2(N(CH3)2)2*": [{"step": "W((CH3)3CN)2(N(CH3)2)2* → W((CH3)3CN)2(N(CH3)2)* + N(CH3)2*", "values": "as above"}, {"step": "W((CH3)3CN)2(N(CH3)2)2* → W((CH3)3CN)2(CH3NCH2)(N(CH3)2)* + H*", "rev-vdW-DF2": [-0.06, 1.73, -3.4, -0.5, 1.6], "r²SCAN+rVV10": [-0.12, 1.91, -5.3, -2.0, 0.3], "optB88-vdW": [-0.01, 1.78, -3.9, -0.9, 1.2], "RPBE": [0.02, 1.92, -5.5, -2.2, 0.1], "bonds_at_the_saddle": "C–H 1.80 Å", "log10_prefactor": 14.7}, {"step": "W((CH3)3CN)2(N(CH3)2)2* → W(CH3C(CH2)(CH3)N)((CH3)3CN)(N(CH3)2)2* + H*", "rev-vdW-DF2": [-0.57, 1.73, -3.8, -0.9, 1.2], "r²SCAN+rVV10": [-0.66, 1.73, -3.8, -0.9, 1.2], "optB88-vdW": [-0.57, 1.84, -4.9, -1.8, 0.4], "RPBE": [-0.19, 1.96, -6.3, -2.9, -0.6], "bonds_at_the_saddle": "C–H 1.52 Å", "log10_prefactor": 14.3}, {"step": "W((CH3)3CN)2(N(CH3)2)2* → W((CH3)3CN)2(N(CH3)2)2(g)", "rev-vdW-DF2": [3.12, 3.12, -8.7, -3.2, 0.7], "r²SCAN+rVV10": [3.61, 3.61, -14.0, -7.5, -3.0], "optB88-vdW": [3.26, 3.26, -10.3, -4.4, -0.4], "RPBE": [0.03, 0.03, 13.0, 13.1, 13.1], "log10_prefactor": 24.3}], "SiH3CH3*": [{"step": "SiH3CH3* → SiH3CH3(g)", "rev-vdW-DF2": [0.31, 0.31, 11.8, 12.2, 12.4], "r²SCAN+rVV10": [0.32, 0.32, 11.7, 12.1, 12.4], "optB88-vdW": [0.38, 0.38, 11.1, 11.6, 11.9], "RPBE": [-0.15, 0.0, 13.0, 13.1, 13.1], "log10_prefactor": 14.9}, {"step": "SiH3CH3* → SiH2CH3* + H*", "values": "as above"}, {"step": "SiH3CH3* → SiH3* + CH3*", "rev-vdW-DF2": [-1.2, 1.21, -1.5, 0.7, 2.2], "r²SCAN+rVV10": [1.19, -1.2, 0.9, 2.4], "optB88-vdW": [-1.17, 1.32, -2.7, -0.3, 1.4], "RPBE": [-1.19, 1.45, -4.0, -1.4, 0.4], "bonds_at_the_saddle": "C–Si 2.21 Å", "log10_prefactor": 11.3}], "(CH3)3CN*": [{"step": "(CH3)3CN* → CH3C(CH3)CH3* + N*", "values": "as above"}, {"step": "(CH3)3CN* → CH3C(CH2)(CH3)N* + H*", "rev-vdW-DF2": [-0.52, 1.68, -3.1, -0.3, 1.8], "r²SCAN+rVV10": [-0.66, 1.56, -1.8, 0.8, 2.7], "optB88-vdW": [-0.52, 1.67, -3.0, -0.2, 1.8], "RPBE": [-0.52, 1.69, -3.1, -0.3, 1.7], "bonds_at_the_saddle": "C–H 1.95 Å", "log10_prefactor": 14.6}], "N(CH3)2*": [{"step": "N(CH3)2* → CH3NCH2* + H*", "values": "as above"}]}, "the_precursor_alone": {"about": "One dose and purge of the precursor on the clean face at 400 °C, in rev-vdW-DF2's simulation.", "gases_given_off_less_taken_up_per_nm2": {"CH3C(CH2)CH3(g)": 5.7, "CH3NCH2(g)": 5.6, "H2(g)": 5.5, "W((CH3)3CN)2(N(CH3)2)2(g)": -2.8, "HN(CH3)2(g)": 0.027, "CH3CH(CH3)CH3(g)": 0.0069, "HCN(g)": 0.0066}, "left_on_each_nm2": {"N*": 5.7, "H*": 0.27}, "one_of_its_routes": "W((CH3)3CN)2(N(CH3)2)2(g) → W(s) + 2 CH3C(CH2)CH3(g) + 2 CH3NCH2(g) + 2 H2(g) + 2 N*", "steps": [{"step": "W((CH3)3CN)2(N(CH3)2)2(g) → W((CH3)3CN)2(N(CH3)2)2*", "values": "as above"}, {"step": "W((CH3)3CN)2(N(CH3)2)2* → W((CH3)3CN)2(N(CH3)2)* + N(CH3)2*", "values": "as above"}, {"step": "W((CH3)3CN)2(N(CH3)2)* → W((CH3)3CN)2* + N(CH3)2*", "values": "as above"}, {"step": "W((CH3)3CN)2* → W(CH3C(CH2)(CH3)N)((CH3)3CN)* + H*", "values": "as above"}, {"step": "W(CH3C(CH2)(CH3)N)((CH3)3CN)* → W((CH3)3CN)* + CH3C(CH2)(CH3)N*", "values": "as above"}, {"step": "W((CH3)3CN)* → W* + (CH3)3CN*", "values": "as above"}, {"step": "CH3C(CH2)(CH3)N* → CH3C(CH2)CH3* + N*", "values": "as above"}, {"step": "(CH3)3CN* → CH3C(CH3)CH3* + N*", "values": "as above"}, {"step": "CH3C(CH3)CH3* → CH3C(CH2)CH3* + H*", "values": "as above"}, {"step": "CH3C(CH2)CH3* → CH3C(CH2)CH3(g)", "times": "2", "values": "as above"}, {"step": "N(CH3)2* → CH3NCH2* + H*", "times": "2", "values": "as above"}, {"step": "CH3NCH2* → CH3NCH2(g)", "times": "2", "values": "as above"}, {"step": "2 H* → H2*", "times": "2", "values": "as above"}, {"step": "H2* → H2(g)", "times": "2", "values": "as above"}, {"step": "W* → W(s)", "values": "as above"}]}, "by_thermodynamics": {"about": "Each reactant's most favourable overall reaction by itself or with the film, whatever its rate, among the calculated solids and this network's gases, by rev-vdW-DF2's free energy at 300 °C.", "W((CH3)3CN)2(N(CH3)2)2": {"reaction": "14/3 WSi2(s) + W((CH3)3CN)2(N(CH3)2)2(g) → Si3N4(s) + 19/3 SiC(s) + 17/3 WC(s) + 15 H2(g)", "electronic energy, and free energy at 200, 300 and 400 °C with each gas at 1 bar, in eV": {"rev-vdW-DF2": [-4.78, -15.0, -16.43, -17.9], "r²SCAN+rVV10": [-4.77, -14.98, -16.42, -17.88], "optB88-vdW": [-6.27, -16.49, -17.93, -19.39], "RPBE": [0.55, -9.67, -11.1, -12.57]}, "agreement": "The functionals agree on the sign at 300 °C, where they differ by up to 6.83 eV, or 44% of its mean size."}, "SiH3CH3": {"reaction": "SiH3CH3(g) → SiC(s) + 3 H2(g)", "electronic energy, and free energy at 200, 300 and 400 °C with each gas at 1 bar, in eV": {"rev-vdW-DF2": [-0.01, -1.2, -1.38, -1.57], "r²SCAN+rVV10": [0.08, -1.11, -1.29, -1.48], "optB88-vdW": [0.03, -1.17, -1.35, -1.53], "RPBE": [0.6, -0.59, -0.77, -0.96]}, "agreement": "The functionals agree on the sign at 300 °C, where they differ by up to 0.61 eV, or 51% of its mean size."}}, "decomposition_in_the_gas": {"method": "Single points in Gaussian bases in our DFT code, on PBE0-D3(BJ) structures, for the single steps that a search with the learned potential OrbMol-v2 found likeliest. Saddles have transition-state theory's rates, and bonds that break without one a ceiling, from rejoining at every collision. The rates are for 10 Pa of the vapour in 100 Pa of N2, and are forward ones alone, so less is lost where the products rejoin. Surfaces, chains and routes of several steps aren't counted, and can be far faster. Against 5 measured rates of silanes' and aluminium alkyls' eliminations at high pressure, the rates were off by a mean factor of 18.1 in ωB97M-V, 19.8 in PBE0-D3(BJ) and 86.0 in r²SCAN-D4. As free-energy barriers, in ωB97M-V, 8 differences between them of over 0.2 eV (0.68 on average) were 29% off, and 100% had the right sign. So ωB97M-V missed our pass mark (tenfold, with differences under 50% off and 85% right in sign). No transition metal's rate was checked, nor the slowing at low pressure. These rates aren't in the simulation.", "W((CH3)3CN)2(N(CH3)2)2": {"fastest_at_400_°C": "W((CH3)3CN)2(N(CH3)2)2 → W((CH3)3CN)2(CH3NCH2) + HN(CH3)2", "log10 of the calculated channels' forward rate per second at 200, 300 and 400 °C": {"ωB97M-V": [-10.3, -5.3, -1.9], "PBE0-D3(BJ)": [-10.3, -5.1, -1.4], "r²SCAN-D4": [-8.5, -3.5, -0.1], "ωB97M(2)": [-10.2, -5.3, -1.8]}}, "SiH3CH3": {"fastest_at_400_°C": "SiH3CH3 → SiHCH3 + H2", "doubts": ["This molecule is one of the check's. At 915 °C and high pressure, ωB97M-V's rate for single molecules is 1.8 times too slow."], "log10 of the calculated channels' forward rate per second at 200, 300 and 400 °C": {"ωB97M-V": [-14.1, -9.2, -5.7], "PBE0-D3(BJ)": [-12.9, -8.2, -4.9], "r²SCAN-D4": [-12.6, -7.9, -4.7], "ωB97M(2)": [-15.1, -10.0, -6.4], "CCSD(T)": [-14.6, -9.5, -6.0]}}}}, "simulated_growth": {"about": "Simulated every 25 °C. Growth is the metal's atoms a nm² in the last cycle, and counts from 0.15. It's unlimited, as in chemical vapour deposition, if it's over 30 or if a dose of the precursor by itself still deposits over a quarter as much after 200 to 1,900 s of it, on the shared steps, which lack any traps or routes that this cycle's add. That deposit may then still be changing, by tenfold or more. What one reactant deposits otherwise is named at about that share, and etching is a net loss of the metal. Such rates assume an endless supply of gas. Self-limited growth needn't be saturated, since the cycle may clear the residues that stop a reactant by itself. A window is where growth is self-limited, the metal's share of the deposit is within 9 at.% of the film's, the precursor doesn't go on depositing with its residues, and no foreign solid is named. One is named only if it's favoured at the end of every dose (in unlimited growth, of the precursor's), among the elements and the incomplete set of compounds, nearly all binary, that were calculated. The face also has to hold over one atom a nm² of each of its foreign elements, even if only in whole ligands, so a solid may be favoured within a window too. Of several, the one that gains most for each of its atoms is named, though another may be more stable. All four functionals put every checked deposition from a halide, a carbonyl or RuO4 too far uphill, by about half of its enthalpy's mean size, so a lack of growth, or etching, may be false even where they agree.", "doubt": "Any metal from the precursor by itself grows at this compound face's rates, though it would soon cover the face, so such growth may be false. The precursor's carbon has no sink in the model's main runs, so any that stays shuts the face, and limits the growth by assumption. A lack of deposition by the precursor alone, or a window's upper end, is therefore no sign that it's stable. In the other limit, if its carbon can also become graphite with no barrier, which may be too easy, the precursor alone first goes on depositing at 600 °C in rev-vdW-DF2. Only bare C atoms and chains become graphite, so any other fragments can jam the face, and delay that by over 100 K. Near or below the simulated amounts of N* and Si*, DFT's layers rebuild the face or react, so their saturation is unsure, and a real face may go on reacting.", "rev-vdW-DF2": {"°C": [100, 150, 200, 250, 300, 350, 400], "W in a cycle": [0, 0, 0, 0.0083, 0, 0, 0], "Si in a cycle": [0, 0, 0, 0.017, 0, 0, 0.008], "W from the precursor alone, with no sink for its carbon": [0, 0, 0, 0.0052, 0.019, 0, 0], "W from the precursor alone, if its residues can form solids, and its carbon graphite, with no barrier": [0, 0, 0, 0.0052, 0.029, 0, 0], "still_changing_in_the_last_cycle": "275 to 300 °C", "C left in broken ligands by its first dose": [0.11, 0.72, 0.8, 6.4, 6.9, 4.9, 0.027], "at_400_°C_where_the_cycles_give_no_growth": {"left_on_each_nm2": {"Si*": 15, "N*": 8.0, "H*": 0.053}, "most_limiting_step": "None was confirmed. Making SiH3CH3* → SiH2CH3* + H* ten times faster both ways raises the growth a few cycles later from 0.0039 to 0.0064, the most of 28 tried that pile up no residue, but that gain fades. Over the last 20 of 200 more cycles the mean growth is 0.0028 with that haste, and 0.0025 without. No other step was followed so long."}}, "r²SCAN+rVV10": {"°C": [100, 150, 200, 250, 300, 350, 400], "W in a cycle": [0, 0, 0, 0, 0.016, 0, 0], "Si in a cycle": [0, 0, 0, 0.01, 0.032, 0, 0], "W from the precursor alone, with no sink for its carbon": [0, 0, 0, 0, 0.029, 0.028, 0], "W from the precursor alone, if its residues can form solids, and its carbon graphite, with no barrier": [0, 0, 0, 0, 0.02, 0.0053, 0], "still_changing_in_the_last_cycle": "275 to 325 and 425 to 450 °C", "earlier_cycles_that_did_grow_where_the_last_doesn't,_if_ten_or_more": {"350 °C": 12}, "C left in broken ligands by its first dose": [0.05, 1.0, 0.81, 5.4, 6.9, 6.6, 2.4], "at_400_°C_where_the_cycles_give_no_growth": {"left_on_each_nm2": {"Si*": 17, "N*": 9.7, "H*": 0.21}, "most_limiting_step": "None was found within a few cycles, but making CH* + N* → HCN* ten times faster both ways helps later. Over the last 20 of 200 more cycles the mean growth is 0.00098 with that haste, and 0.00053 without. No other step was followed so long."}}, "optB88-vdW": {"outcomes": {"50 to 525 °C": "no growth of WSi2, with solid Si3N4 favoured", "550 to 575 °C": "self-limited growth, with solid Si3N4 favoured", "600 to 650 °C": "unlimited growth, with solid Si3N4 favoured; the precursor by itself deposits more if its residues can form W2N"}, "°C": [100, 150, 200, 250, 300, 350, 400], "W in a cycle": [0, 0, 0, 0.0071, 0.013, 0, 0], "Si in a cycle": [0, 0, 0, 0.014, 0.026, 0, 0.0058], "W from the precursor alone, with no sink for its carbon": [0, 0, 0, 0.0052, 0.023, 0.0097, 0], "W from the precursor alone, if its residues can form solids, and its carbon graphite, with no barrier": [0, 0, 0, 0.0052, 0.028, 0.025, 0], "still_changing_in_the_last_cycle": "250 and 300 to 325 °C", "C left in broken ligands by its first dose": [0.33, 0.86, 0.14, 0.25, 3.8, 6.9, 1.9], "at_400_°C_where_the_cycles_give_no_growth": {"left_on_each_nm2": {"Si*": 15, "N*": 8.7, "H*": 0.088}}}, "RPBE": {"outcomes": {"50 to 225 °C": "no growth of WSi2", "250 °C": "no growth of WSi2, with solid SiC favoured", "275 to 300 °C": "no growth of WSi2, with solid C favoured", "325 to 650 °C": "no growth of WSi2"}, "°C": [100, 150, 200, 250, 300, 350, 400], "W in a cycle": [0, 0, 0, 0, 0, 0, 0], "Si in a cycle": [0, 0, 0, 0, 0, 0, 0], "W from the precursor alone, with no sink for its carbon": [0, 0, 0, 0, 0, 0, 0], "W from the precursor alone, if its residues can form solids, and its carbon graphite, with no barrier": [0, 0, 0, 0, 0, 0, 0], "C left in broken ligands by its first dose": [0, 0, 0, 0, 0, 0, 0], "at_400_°C_where_the_cycles_give_no_growth": {"left_on_each_nm2": {"Si*": 8.2, "H*": 0.17, "CH*": 0.067}, "most_limiting_step": "W((CH3)3CN)2(N(CH3)2)2* → W((CH3)3CN)2(N(CH3)2)* + N(CH3)2*, in the dose and purge of W((CH3)3CN)2(N(CH3)2)2. Its barrier on the bare face is 0.21 eV. Made ten times faster both ways, it raises the growth a few cycles later from 8.7e-08 to 2.1e-07, the most of 40 tried that pile up no residue. Over the last 20 of 200 more cycles the mean growth is 6.6e-07 with that haste, and 9.5e-08 without."}}, "rev-vdW-DF2, if every adsorbate crowds every other": {"50 to 475 °C": "no growth of WSi2, with solid Si3N4 favoured", "500 to 575 °C": "no growth of WSi2", "600 to 650 °C": "no growth of WSi2; the precursor by itself deposits more if its residues can form W2N"}}, "one_simulated_cycle": {"about": "Cycle 23 of rev-vdW-DF2's simulation at 525 °C, on each nm². Only the largest amounts are given.", "doses": [{"dose": "W((CH3)3CN)2(N(CH3)2)2", "gases_given_off_less_taken_up": {"H2(g)": 0.6, "CH3C(CH2)CH3(g)": 0.59, "CH3NCH2(g)": 0.59, "W((CH3)3CN)2(N(CH3)2)2(g)": -0.3, "N2(g)": 0.021, "HCN(g)": 0.0095}, "left_after_its_purge": {"Si*": 14, "N*": 7.4}, "change_in_solids": {"WSi2(s)": 0.3}}, {"dose": "SiH3CH3", "gases_given_off_less_taken_up": {"H2(g)": 1.5, "SiH3CH3(g)": -0.6, "HCN(g)": 0.54, "C2H2(g)": 0.026}, "left_after_its_purge": {"Si*": 15, "N*": 6.8}, "change_in_solids": {}}]}, "simulated_window_up_to_400_°C": {"rev-vdW-DF2": "none", "r²SCAN+rVV10": "none", "optB88-vdW": "none", "RPBE": "none", "agreement": "No functional has one.", "rev-vdW-DF2, if every adsorbate crowds every other": "none", "rev-vdW-DF2, if the steps whose tops weren't found have no barrier": "none"}}